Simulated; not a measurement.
{"fragment": "SiCl2SiCl3", "formula": "Si2Cl5", "face": "PtSi(011)", "about": "Part of a network of reactions for the thermal atomic layer deposition of PtSi on itself. The slab was cut from the crystal at rev-vdW-DF2's lattice (a = 5.657, b = 3.626, c = 5.967 Å), and is 8.2 Å thick, with its lowest 50% of atoms held and Si outermost. In rev-vdW-DF2 it had the lowest surface energy of 37 endings of 9 low-index faces that aren't polar, each in its smallest cell, at chemical potentials midway between those of the film's equilibria with its two neighbouring solids. In rev-vdW-DF2's tests of this slab with Cl, CO and an adatom, a finer k-mesh than the energies' moved an energy of adsorption by up to 0.02 eV (1.4%), and more held layers by 0.11 eV (9.7%), where the percentages are of those energies' mean size.", "method": "Plane-wave PAW DFT. rev-vdW-DF2 made the structures and vibrations, from starts that learned potentials proposed, and r²SCAN+rVV10, optB88-vdW and RPBE are single points on those structures. optB88-vdW is close kin to rev-vdW-DF2, so their agreement shows little, and RPBE has no dispersion, so it binds large fragments too weakly. A star marks what is adsorbed. Each fragment is alone in its cell on a clean face, where a film that grows is crowded and rough. Energies are electronic, with no zero-point energy unless they say so. The slab is Pt48Si48, with its lowest 48 atoms held, in a cell of 1.58 nm² by 27.5 Å, with a dipole correction. Its k-mesh is 2×2 shifted for structures and 2×2 shifted for energies, which are extrapolated from a Gaussian smearing of 0.2 eV. Each energy had a search for lower electronic states. rev-vdW-DF2's also tested for a magnet, and the other methods have spin only where it found one. Free molecules and solids were relaxed in rev-vdW-DF2 too, in cells and meshes of their own, and each method has one cutoff for them and the slab. Atoms count as bonded within 1.22 times the sum of their covalent radii plus 0.1 Å, and hollows of different stacking aren't told apart. Wavenumbers are with the slab held still, so by the reduced mass the stretch of a bond to one of its atoms is too low, by up to about half where that atom is much the lighter.", "search": "The learned potential PET-MAD relaxed 112 starts, which were made by docking it at random sites. It then tried 96 changes to the lowest. Another learned potential relaxed 144 more starts. DFT relaxed 5 of the proposed structures.", "known_errors": ["Against 9 binding energies of H, O and small molecules on Ru, Rh and Ir, derived from measurements, the mean absolute error was 0.33 eV (29% of the mean size) in rev-vdW-DF2, 0.49 (43%) in r²SCAN+rVV10, 0.33 (29%) in optB88-vdW and 0.29 (25%) in RPBE. In rev-vdW-DF2, all of them were too strong. RPBE's error is mostly that of NH₃ and two alkanes, which it binds too weakly or not at all. In rev-vdW-DF2, 7 differences between them of over 0.2 eV (0.61 on average) were 25% off, and 100% had the right sign. So rev-vdW-DF2 missed our pass mark (0.2 eV and 25%, with differences under 50% off and 85% right in sign). Trends between faces are barely tested. No measured case had a halogen, a precursor or a large ligand, or was on Mo or a compound.", "A random 75 early fragments were searched again, about three times as hard and from another seed. In rev-vdW-DF2 that found a state over 0.1 eV lower (3% of a mean formation energy) in 6 of them, by at most 0.8 eV. The larger ones among them had had about 50 to 65 starts on PET-MAD, where later ones have 112."], "first_starts_that_became_something_else_on_PET-MAD": {"SiCl3SiCl* + Cl*": 11, "SiCl2SiCl2* + Cl*": 6, "SiCl2SiCl* + 2 Cl*": 3, "SiCl3Si* + 2 Cl*": 2, "others": 1}, "formation_energy_eV": {"reaction": "5 HCl(g) + 2 SiH4(g) → SiCl2SiCl3* + 6.5 H2(g)", "rev-vdW-DF2": -5.24, "r²SCAN+rVV10": -5.55, "optB88-vdW": -5.5, "RPBE": -3.69, "range": "1.86 eV, 37% of their mean size (0.31 eV without RPBE)", "signs": "agree"}, "in_rev-vdW-DF2": {"bonded": "Si to 1 Si", "bonds_to_the_slab_Å": {"Si2–Si(s)": [2.35]}, "own_bonds_Å": {"Cl1–Si2": 2.07, "Si2–Cl3": 2.07, "Si2–Si4": 2.36, "Si4–Cl5": 2.06, "Si4–Cl6": 2.05, "Si4–Cl7": 2.06}, "bader_charge_e": -0.15, "bader_charges_e": {"Cl1": -0.73, "Si2": 1.43, "Cl3": -0.73, "Si4": 2.05, "Cl5": -0.73, "Cl6": -0.71, "Cl7": -0.73}, "work_function_eV": {"clean": 5.07, "with_it": 5.24}, "largest_move_of_a_slab_atom_Å": 0.09, "wavenumbers_cm-1": "10 16 22 28 44 57 84 89 98 116 137 169 187 202 269 372 483 538 550 551 570", "poses_and_their_eV_above_it_on_the_structures_mesh": [["Si to 1 Si", 0.0], ["Si to 1 Si", 0.02]], "structure_Å": "Cl1 0.00 0.00 2.90; Si2 -1.64 -1.08 2.24; Cl3 -1.45 -3.05 2.84; Si4 -3.50 -0.19 3.38; Cl5 -5.21 -1.25 2.92; Cl6 -3.21 -0.27 5.41; Cl7 -3.79 1.77 2.82; Si(s) -1.89 -0.90 -0.09"}, "run_times": ["a search for a fragment's poses with the learned potential PET-MAD (103 atoms): 582 s on 16 vCPUs (AMD EPYC).", "relaxations with a learned potential, and not DFT (103 atoms): 19 s on one shared H100.", "rev-vdW-DF2 relaxation of a slab, 6 runs (96 to 103 atoms): 43 to 521 s each on 16 vCPUs (AMD EPYC, Intel Xeon).", "rev-vdW-DF2 single point on a slab, with a search for lower electronic states, 3 runs (96 to 103 atoms): 36 to 483 s each on 16 vCPUs (AMD EPYC, Intel Xeon).", "r²SCAN+rVV10 single point on a slab, with a search for lower electronic states, 2 runs (96 to 103 atoms): 139 to 259 s each on 16 vCPUs (AMD EPYC).", "optB88-vdW single point on a slab, with a search for lower electronic states, 2 runs (96 to 103 atoms): 39 to 49 s each on 16 vCPUs (AMD EPYC).", "RPBE single point on a slab, with a search for lower electronic states, 2 runs (96 to 103 atoms): 25 to 53 s each on 16 vCPUs (AMD EPYC, Intel Xeon).", "rev-vdW-DF2 force constants of an adsorbate by finite differences in the DFT code, 2 runs (103 atoms): 471 to 483 s each on 16 vCPUs (AMD EPYC)."]}